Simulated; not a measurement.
{"formula": "CuAu6Ge", "space_group": "I4/mmm", "property": "relaxed structure and formation energy", "method": {"name": "r²SCAN", "program": "dft", "known_error": "On alloys and other crystals with few anions or none in our tests, it missed measured formation enthalpies by 0.05 eV per atom and volumes by 1.5% on average. Its competing phases and elements may have used any of our builds. Put on one zero, their energies agreed within 0.13 meV per atom in nine of ten, but about one magnetic run in fifty ended in another state."}, "notes": ["The values with spin–orbit coupling rest on a further run, with no atom moved. All the others leave it out.", "The hull is built from a list of measured and predicted phases of these elements, in the same method. Most of those were relaxed by a learned potential and then loosely by DFT, which in a few left the potential's cell as it was.", "In our tests the cohesive energies of 22 transition metals missed by 0.4 eV per atom on average, and a compound carries its elements' errors in proportion.", "The states at the Fermi level are averaged over about 0.1 eV.", "A label such as Au1 counts that element's sites, in the structure's order.", "The formation energy is relative to fcc Cu, fcc Au and diamond Ge.", "Our list of phases has no other structure of this formula, so none was compared."], "values": {"formation_energy_eV_per_atom": 0.059, "energy_above_hull_meV_per_atom": 77, "cohesive_energy_eV_per_atom": 3.48, "band_gap_eV": 0.0, "states_at_fermi_level_per_eV_per_atom": 0.29, "unenhanced_sommerfeld_coefficient_mJ_per_K2_per_mol_of_atoms": 0.67, "density_g_per_cm3": 16.33, "volume_Å3_per_atom": 16.75, "magnetic_order": "none", "formation_energy_with_spin_orbit_eV_per_atom": 0.059, "band_gap_with_spin_orbit_eV": 0.0, "states_at_fermi_level_with_spin_orbit_per_eV_per_atom": 0.29, "dimensions_of_bonding": 3, "is_polar": false, "nearest_neighbours_Å": {"Au–Ge": 2.75, "Cu–Au": 2.75, "Au–Au": 2.93}, "neighbours": {"Cu": "8 Au at 2.75 Å and 4 Ge at 2.93 Å [cuboctahedron]", "Au1": "12 Au (8 at 2.93 and 4 at 2.95 Å) [cuboctahedron]", "Au2": "2 Cu at 2.75 Å, 2 Ge at 2.75 Å and 8 Au (6 at 2.93 and 2 at 2.95 Å) [cuboctahedron]", "Ge": "8 Au at 2.75 Å and 4 Cu at 2.93 Å [cuboctahedron]"}, "lowest_mixture_of_other_formulas": [{"formula": "Au", "share_of_atoms": 0.5}, {"formula": "CuAu2", "space_group": "I4/mmm", "share_of_atoms": 0.375, "formation_energy_eV_per_atom": -0.046, "structure_is_from": "Alexandria"}, {"formula": "Ge", "share_of_atoms": 0.125}], "energy_above_that_mixture_meV_per_atom": 77}, "structure": {"cell": {"a": 4.15, "c": 15.565}, "sites": [["Cu", "2a", 0, 0, 0], ["Au", "4e", 0, 0, 0.2487], ["Au", "8g", 0, 0.5, 0.1162], ["Ge", "2b", 0, 0, 0.5]], "relaxed_in": "r²SCAN", "before_relaxation": {"source": "a calculated one from the Alexandria database", "space_group": "I4/mmm", "cell": {"a": 4.331, "c": 14.863}, "sites": [["Cu", "2a", 0, 0, 0], ["Au", "4e", 0, 0, 0.2483], ["Au", "8g", 0, 0.5, 0.1154], ["Ge", "2b", 0, 0, 0.5]]}}, "notes_on_the_results": {"notes": ["DFT reaches this structure both by itself and after a learned potential has taken the relaxation's first steps. No distortion of lower symmetry was looked for, except any that an order of spins or orbitals brings, so the crystal may be unstable against one.", "No lower state came from starting with parallel spins."]}, "run_times": {"relaxation_and_ground_state": ["The learned potential PET-MAD, first guess at the structure, which DFT may not use (8 atoms): 12 s on 4 vCPUs (AMD EPYC).", "r²SCAN single point, 6 runs (8 atoms): from 4 s (64 k-points, spin-polarised) to 18 s (800 k-points) on 4 vCPUs (AMD EPYC), summing to 59 s.", "r²SCAN relaxation, 2 runs (8 atoms, 6 steps): 10 s (400 k-points) and 14 s (800 k-points) on 16 vCPUs.", "r²SCAN relaxation (8 atoms, 100 k-points, 5 steps): 6 s on 4 vCPUs (AMD EPYC).", "r²SCAN single point with band energies (8 atoms, 400 k-points, bands at 172 k-points): 32 s on 4 vCPUs (AMD EPYC).", "r²SCAN single point with density of states (8 atoms, 147 k-points, 1,176-point k-mesh for the density of states): 18 s on 4 vCPUs (AMD EPYC).", "r²SCAN+SOC single point with density of states (8 atoms, 147 k-points, 1,176-point k-mesh for the density of states): 20 s on 16 vCPUs (AMD EPYC).", "Together these used 20 vCPU-minutes."]}}